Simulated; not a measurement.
{"formula": "Ca2Ni4SnGe3", "space_group": "P-4m2", "property": "optical response and colour of a metal", "method": {"name": "r²SCAN", "program": "dft", "known_error": "In our tests on 21 metals, its reflectance near 633 nm missed the measured one by 4 percentage points in the median, but by 19 to 28 in copper, TiN and AuAl₂, and in an earlier test by 38 in VN."}, "notes": ["The spectrum is that of independent particles, without local fields or spin–orbit coupling. The free electrons' damping isn't calculated, but taken as 0.1 eV. The transitions between bands are smeared by 0.1 eV, and their lifetimes, which would smooth peaks and dips, are left out.", "A reflectance is a flat surface's at normal incidence, and the colour is that of its mirror reflection in daylight. They and ε are means over polarisations. The film is free-standing and has that mean ε, and the sunlight is AM1.5G. The sphere is far smaller than the wavelength, and a value for a range is a mean over photon energy.", "The lowest plasmon is taken as the first energy at which ε₁ rises through zero with an ε₂ under 2, or under 5 if that zero is sharp. The strongest peak of energy loss can lie far higher. Over 8 eV ε₁ often grazes zero, so the plasmon can be many eV wide, and another zero could have counted. Its energy hasn't been tested against measurement."], "values": {"unscreened_plasma_energy_of_free_electrons_eV": 4.69, "least_unscreened_plasma_energy_over_polarisations_eV": 3.3, "polarisation_of_plasmon_and_onset": "across c", "lowest_plasmon_eV": 15.27, "interband_onset_eV": null, "reflectance_percent": {"450 nm": 39, "550 nm": 54, "633 nm": 62, "650 nm": 63}, "permittivity_at_633_nm": {"ε1": -7.5, "ε2": 11}, "interband_ε2": {"0.5 eV": 53, "0.75 eV": 62, "1 eV": 36, "1.25 eV": 23, "1.5 eV": 19, "2 eV": 10, "3 eV": 7.6, "5 eV": 7.1}, "plasmonic_quality_−ε1/ε2_at_633_nm": 0.67, "colour_CIELAB": {"L*": 78, "a*": 1, "b*": 16, "C*": 16}, "sunlight_absorbed_by_an_opaque_piece_percent": 37, "daylight_through_a_10_nm_film_percent": 41, "width_of_hyperbolic_range_eV": 0.0, "absorption_of_a_small_sphere_in_water_um2_per_um3": {"400 to 700 nm": 28, "700 to 1350 nm": 5.3}, "mean_interband_ε2_from_800_to_2500_nm": 39}, "structure": {"cell": {"a": 4.14, "c": 9.881}, "sites": [["Ca", "2g", 0, 0.5, 0.2389], ["Ni", "1a", 0, 0, 0], ["Ni", "1b", 0.5, 0.5, 0], ["Ni", "2g", 0, 0.5, 0.6423], ["Sn", "1c", 0.5, 0.5, 0.5], ["Ge", "1d", 0, 0, 0.5], ["Ge", "2g", 0, 0.5, 0.8813]], "relaxed_in": "r²SCAN", "starting_structure": "a calculated one from the Alexandria database"}, "ground_state": {"method": "r²SCAN", "program": "dft", "energy_above_hull_meV_per_atom": 36, "magnetic_order": "none"}, "notes_on_the_results": {"notes": ["The free electrons' plasma energy is 4.69 eV (5.2 across c and 3.3 along c). The plasmon is given for light polarised across c, where the crystal conducts best. That polarisation's ε₁ first rises through zero at 2.68 eV, but with an ε₂ of 8.1 that is too damped to count as a plasmon. The lowest zero that is sharp, or has little loss, is the plasmon at 15.27 eV.", "Up to 8 eV, the mean ε₂ of the transitions between bands has local peaks of 73 at 0.6 eV, 9.4 at 4.4 eV and 6.9 at 6.6 eV. For light polarised across c, the ε₂ of the transitions between bands is already over 1 at 0.3 eV, the lowest energy that is looked at, so no onset is given. A clear window, in which it stays under 1 just above the plasmon, is looked for only where the plasmon lies under 5 eV.", "At 633 nm, depending on the polarisation, it reflects 59% across c and 66% along c, a contrast of 6 points by the unrounded values.", "The absorption of a small sphere of it in water has no strong, clear peak between 0.5 and 5 eV, but rises to 69 μm² per μm³ by 5 eV. The sphere's plasmon needs ε₁ near −3.5 and a small ε₂.", "From 5.64 eV to 6.41 eV, ε₁ is negative for one polarisation and positive for another, and that is the widest of several such stretches. But to count as hyperbolic it has to be larger in size than ε₂ in both, and no such range is 0.05 eV wide. Within that stretch it comes nearest at 5.77 eV, where ε is −0.78 + 6.1i across c and 0.62 + 4.8i along c."]}, "run_times": {"this_property": ["r²SCAN single point with independent-particle optics (10 atoms, 384 k-points, 192-point k-mesh for the optics, 159 bands, k·p interpolation between the k-points): 2.0 min on 4 vCPUs (AMD EPYC)."]}}